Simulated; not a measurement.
{"formula": "MnSc2SnO6", "space_group": "R3", "property": "refractive index and optical absorption", "method": {"name": "r²SCAN+U by independent particles, moved to HSE06's gap, without excitons, local fields, phonons or spin–orbit coupling", "program": "dft", "known_error": "We have no test on magnets, and in our tests on 54 other crystals with direct gaps over 1.2 eV, it missed the refractive index measured below the gap by 3% on average."}, "notes": ["In a magnet one shift for all transitions is crude, and those within an ion's own shell, which colour many such crystals, are missing.", "The onsets share the error of HSE06's gap. In our tests on eight chalcogenides of divalent manganese, HSE06 missed the measured gap by 0.3 eV on average, and was about 1 eV too narrow in the one oxide.", "The remaining notes are on the crystal's structure and ground state.", "In our tests on oxides of divalent Mn or Ni, the gap in r²SCAN with a U was mostly too narrow, by up to 1.8 eV.", "r²SCAN+U can choose the wrong magnetic order, or give one to a crystal that really has none."], "caution": "Some of these results are doubtful; see the notes after them.", "structure": {"cell": {"a": 5.352, "c": 14.373}, "sites": [["Mn", "3a", 0, 0, 0], ["Sc", "3a", 0, 0, 0.2164], ["Sc", "3a", 0, 0, 0.7188], ["Sn", "3a", 0, 0, 0.5111], ["O", "9b", 0.0044, 0.3122, 0.1152], ["O", "9b", 0.0486, 0.6811, 0.2781]], "relaxed_in": "r²SCAN+U (U = 1.7 eV on Mn)", "starting_structure": "a calculated one from the Alexandria database"}, "values": {"refractive_index_at_long_wavelengths": 2.0, "electronic_permittivity": 4.0, "refractive_index_at_589_nm": 2.04, "refractive_index_at_589_nm_by_polarisation": {"across c": 2.06, "along c": 2.01}, "birefringence_at_long_wavelengths": 0.048, "birefringence_at_589_nm": 0.051, "abbe_number": 32, "onset_of_direct_absorption_at_1_per_μm_eV": 4.3, "onset_above_band_gap_eV": 0.68, "onset_of_direct_absorption_at_10_per_μm_eV": 4.65, "direct_absorption_at_589_nm_per_μm": 0, "efficiency_of_an_ideal_solar_cell_0.5_μm_thick_by_direct_absorption_percent": 0.1}, "ground_state": {"method": "r²SCAN+U", "program": "dft", "energy_above_hull_meV_per_atom": 35, "magnetic_order": "antiferromagnetic"}, "notes_on_the_results": {"notes": ["Every transition is moved up by 0.91 eV, which makes the least direct gap 3.62 eV, as in HSE06. That is also its band gap.", "The transition across r²SCAN+U's least direct gap is forbidden or nearly so: its Kane energy 2|p|²/m is under 0.01 eV. The first transition at that point whose mean Kane energy is 1 eV or more lies 1.76 eV higher.", "Direct absorption that is under 1 per μm, but can still matter in a thick piece, begins at the least direct gap of 3.62 eV.", "Some polarisation reaches 1 per μm at 4.25 eV, and at 4.35 eV all of them do, a spread of 0.10 eV.", "Up to 11 eV, the mean ε₂, smoothed, has peaks of 0.96 at 4.7 eV, 5.4 at 7.5 eV and 6.8 at 9.4 eV.", "The order of its spins splits polarisations that the given structure makes alike, so the spread of the onsets is unsure, and the birefringence may owe something to that order."]}, "run_times": {"this_property": ["HSE06 single point with band energies (20 atoms, 36 k-points, bands at 7 k-points, spin-polarised): 1.8 min on 16 vCPUs (AMD EPYC).", "r²SCAN+U single point with independent-particle optics, 2 runs (20 atoms, 200 k-points, spin-polarised): 2.4 min (1 k-point for the optics, 61 empty bands) and 23 min (85 empty bands) on 16 vCPUs (AMD EPYC).", "Together these used 7.2 vCPU-hours."]}}